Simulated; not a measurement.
{"formula": "Ca4Ga2Al", "space_group": "R-3m", "property": "relaxed structure and formation energy", "method": {"name": "r²SCAN", "program": "dft", "known_error": "On alloys and other crystals with few anions or none in our tests, it missed measured formation enthalpies by 0.05 eV per atom and volumes by 1.5% on average. Its competing phases and elements may have used any of our builds. Put on one zero, their energies agreed within 0.13 meV per atom in nine of ten, but about one magnetic run in fifty ended in another state."}, "notes": ["A learned potential took the relaxation's first steps, and DFT finished it. No distortion of lower symmetry was looked for, except any that an order of spins or orbitals brings, so the crystal may be unstable against one.", "The hull is built from a list of measured and predicted phases of these elements, in the same method. Most of those were relaxed by a learned potential and then loosely by DFT, which in a few left the potential's cell as it was.", "The states at the Fermi level are averaged over about 0.1 eV.", "A label such as Ca1 counts that element's sites, in the structure's order.", "The formation energy is relative to fcc Ca, α-Ga and fcc Al.", "Our list of phases has no other structure of this formula, so none was compared."], "values": {"formation_energy_eV_per_atom": -0.328, "energy_above_hull_meV_per_atom": 88, "cohesive_energy_eV_per_atom": 2.84, "band_gap_eV": 0.0, "states_at_fermi_level_per_eV_per_atom": 0.37, "unenhanced_sommerfeld_coefficient_mJ_per_K2_per_mol_of_atoms": 0.87, "density_g_per_cm3": 2.79, "volume_Å3_per_atom": 27.77, "magnetic_order": "none", "dimensions_of_bonding": 3, "is_polar": false, "nearest_neighbours_Å": {"Ca–Ga": 3.11, "Ca–Al": 3.18}, "neighbours": {"Ca1": "1 Al at 3.20 Å, 4 Ga (3 at 3.20 and 1 at 3.23 Å) and 6 Ca (3 at 3.61 and 3 at 3.63 Å)", "Ca2": "4 Ga (3 at 3.11 and 1 at 3.13 Å), 3 Al at 3.18 Å and 6 Ca (3 at 3.63 and 3 at 3.72 Å)", "Ga": "8 Ca at 3.11 to 3.23 Å", "Al": "8 Ca (6 at 3.18 and 2 at 3.20 Å)"}, "shortest_distances_of_other_pairs_Å": {"Ga–Al": 3.59}, "lowest_mixture_of_other_formulas": [{"formula": "Ca28Ga11", "space_group": "Imm2", "share_of_atoms": 0.439, "formation_energy_eV_per_atom": -0.362, "structure_is_from": "the Materials Project"}, {"formula": "Ca8Ga7", "space_group": "P2_13", "share_of_atoms": 0.347, "formation_energy_eV_per_atom": -0.519, "structure_is_by_analogy": true}, {"formula": "CaAl2", "space_group": "Fd-3m", "share_of_atoms": 0.214, "formation_energy_eV_per_atom": -0.363, "structure_is_from": "the Materials Project"}], "energy_above_that_mixture_meV_per_atom": 88}, "structure": {"cell": {"a": 5.156, "c": 25.335}, "sites": [["Ca", "6c", 0, 0, 0.1264], ["Ca", "6c", 0, 0, 0.3775], ["Ga", "6c", 0, 0, 0.2538], ["Al", "3a", 0, 0, 0]], "relaxed_in": "r²SCAN", "before_relaxation": {"source": "a calculated one from the Alexandria database", "space_group": "R-3m", "cell": {"a": 5.17, "c": 25.491}, "sites": [["Ca", "6c", 0, 0, 0.1263], ["Ca", "6c", 0, 0, 0.3775], ["Ga", "6c", 0, 0, 0.2542], ["Al", "3a", 0, 0, 0]]}}, "notes_on_the_results": {"notes": ["No lower state came from starting with parallel or opposed spins."]}, "run_times": {"relaxation_and_ground_state": ["The learned potential PET-MAD, first guess at the structure, which DFT may not use (7 atoms): 12 s on 4 vCPUs (AMD EPYC).", "r²SCAN single point, 9 runs: from 6 s (7 atoms, 196 k-points, light settings) to 33 s (7 atoms, 196 k-points, spin-polarised, light settings) on 4 vCPUs (Intel Xeon), summing to 2.4 min.", "r²SCAN single point, 2 runs (14 atoms, 100 k-points, spin-polarised, light settings): 7 to 30 s each on 16 vCPUs.", "r²SCAN relaxation (7 atoms, 196 k-points, 4 steps): 12 s on 4 vCPUs (Intel Xeon).", "r²SCAN single point with band energies (7 atoms, 256 k-points, bands at 150 k-points): 7 s on 16 vCPUs (Intel Xeon).", "Together these used 23 vCPU-minutes."]}}